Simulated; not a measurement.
{"formula": "La3VO5(OH)3", "space_group": "P2_1/m", "property": "electric field gradients and quadrupole couplings", "method": {"name": "r²SCAN+U (U = 1 eV on V)", "program": "dft", "known_error": "In our tests on 74 crystals, none a known magnet or with a U, 83 quadrupole couplings lay typically 10% from the measured ones, but small ones can be far off, and in four salts with nearly degenerate d orbitals Fe's Mössbauer splittings were mostly 1.6 to 3 times too large."}, "notes": ["The gradients are for atoms at rest. Vzz is the tensor's principal value of largest size. A coupling is the size of eQVzz/h, for the isotope's tabulated quadrupole moment Q (Stone, IAEA, INDC(NDS)-0833, 2021). A site's number counts its element's sites in the structure's order.", "The gradients are those of the magnetic state, whose order, uneven filling of the orbitals or slight distortion can give a site a gradient or an asymmetry that the structure's symmetry forbids. Where it makes a site's atoms differ, the largest is given. An NQR line leaves out the hyperfine field of that order, which would split it.", "Our tests had no ²H. Where water or a CH₃, NH₃ or NH₄ group turns, a measured coupling is an average, and can be far smaller.", "The remaining notes are on the crystal's structure and ground state.", "r²SCAN+U can choose the wrong magnetic order, or give one to a crystal that really has none.", "A U can give moments to a compound with one d electron that really has none, as it does the metal SrVO₃, and VO₂, whose ions really pair."], "caution": "The crystal's structure or ground state is in some doubt; see the notes after the results.", "values": {"sites": {"La1": {"Vzz_1e21_V_per_m2": 12.7, "asymmetry": 0.27, "isotope": "139La", "quadrupole_coupling_size_MHz": 63.2, "highest_NQR_line_MHz": 13.4}, "La2": {"Vzz_1e21_V_per_m2": -8.92, "asymmetry": 0.8, "isotope": "139La", "quadrupole_coupling_size_MHz": 44.5, "highest_NQR_line_MHz": 8.88}, "V": {"Vzz_1e21_V_per_m2": 11.5, "asymmetry": 0.06, "Vzz_axis": "towards a neighbouring O", "isotope": "51V", "quadrupole_coupling_size_MHz": 14.4, "highest_NQR_line_MHz": 3.09}, "O1": {"Vzz_1e21_V_per_m2": 11.9, "asymmetry": 0.04, "isotope": "17O", "quadrupole_coupling_size_MHz": 7.37, "highest_NQR_line_MHz": 2.21}, "O2": {"Vzz_1e21_V_per_m2": -0.57, "asymmetry": 0.5, "isotope": "17O", "quadrupole_coupling_size_MHz": 0.354, "highest_NQR_line_MHz": 0.102}, "O3": {"Vzz_1e21_V_per_m2": -3.29, "asymmetry": 0.61, "isotope": "17O", "quadrupole_coupling_size_MHz": 2.04, "highest_NQR_line_MHz": 0.575}, "O4": {"Vzz_1e21_V_per_m2": 12.7, "asymmetry": 0.08, "isotope": "17O", "quadrupole_coupling_size_MHz": 7.85, "highest_NQR_line_MHz": 2.35}, "O5": {"Vzz_1e21_V_per_m2": -3.73, "asymmetry": 0.47, "isotope": "17O", "quadrupole_coupling_size_MHz": 2.31, "highest_NQR_line_MHz": 0.666}, "H1": {"Vzz_1e21_V_per_m2": 4.22, "asymmetry": 0.01, "isotope": "2H", "quadrupole_coupling_size_MHz": 0.292, "highest_NQR_line_MHz": 0.219}, "H2": {"Vzz_1e21_V_per_m2": 4.42, "asymmetry": 0.0, "isotope": "2H", "quadrupole_coupling_size_MHz": 0.306, "highest_NQR_line_MHz": 0.229}}}, "structure": {"cell": {"a": 5.689, "b": 10.685, "c": 6.405, "beta": 104.53}, "sites": [["La", "2e", 0.2235, 0.25, 0.1993], ["La", "4f", 0.3114, 0.0435, 0.6984], ["V", "2e", 0.8092, 0.25, 0.5284], ["O", "2e", 0.4624, 0.25, 0.9118], ["O", "2e", 0.9457, 0.25, 0.7975], ["O", "4f", 0.0112, 0.628, 0.5962], ["O", "4f", 0.2651, 0.021, 0.0692], ["O", "4f", 0.4565, 0.6325, 0.5397], ["H", "2e", 0.6329, 0.25, 0.9133], ["H", "4f", 0.155, 0.5412, 0.0989]], "relaxed_in": "r²SCAN+U (U = 1 eV on V)", "starting_structure": "a calculated one from the Materials Project"}, "ground_state": {"method": "r²SCAN+U", "program": "dft", "energy_above_hull_meV_per_atom": 0, "magnetic_order": "ferromagnetic", "kind_of_order_is_decided_in_this_method": false}, "notes_on_the_results": {"notes": ["By Löwdin's projections, V's d orbitals hold 3.25 electrons, and dxy + dx²−y² − (dxz + dyz)/2 − dz² is +0.55, with z along the axis of Vzz. These counts move charge from anions to cations, so they compare only between sites with like neighbours, and to about 0.03 electron. A positive imbalance makes Vzz more positive, but uneven p orbitals, which aren't counted, often outweigh it.", "The remaining notes are on the crystal's structure and ground state.", "The magnetic order is undecided, since the lowest states are too close to rank with confidence.", "The gap depends on the order: in r²SCAN+U and on the same k-points, another state, with opposed spins and no net moment, has a gap that is 0.05 eV wider.", "The electrons with a U may settle in several states, and this is the lowest that a search found in this cell."]}, "run_times": {"this_property": ["r²SCAN+U single point with electric field gradients (30 atoms, 120 k-points, spin-polarised): 44 s on 16 vCPUs (AMD EPYC).", "r²SCAN+U single point (30 atoms, 120 k-points, spin-polarised): 52 s on 16 vCPUs (AMD EPYC).", "Together these used 26 vCPU-minutes."]}}